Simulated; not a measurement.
{"material": "amorphous Nb₀.₇Er₀.₃O₂.₂ on 4H-SiC", "family": "amorphous insulators on GaN and silicon carbide", "design": {"channel": "4H-SiC", "host": "Nb", "guest": "Er", "share": 0.3, "nitrogen": 0}, "what": "one cell of amorphous Nb₀.₇Er₀.₃O₂.₂", "formula": "Er9Nb21O66", "method": "Quenched from the melt with the learned potential PET-MAD, which also gave the vibrations, and relaxed with its cell in r²SCAN (our DFT code). The gap with vibrations is from one snapshot, so its difference from the gap at rest is noisy. A gap is at Γ. It passes over one filled level for every 20 anions, and up to as many empty ones that are spread over fewer than ten atoms. The number of empty levels that are passed over is 1 in r²SCAN, 1 in HSE06, and in dielectric-dependent PBE0 1 at rest and 2 in the snapshot. So those four gaps may not all end on the same level. With 1 empty level passed over in each, and the same filled ones, the gaps would be 3.59, 4.62, 5.41 and 5.04 eV. Our DFT code is version 0.2.0, and VASP is version 6.6.1, in our patched build r10. PET-MAD gives forces in two ways, as the gradient of its energy and by a quicker direct prediction, which needn't agree with it. This cell was quenched with the gradient, and the glasses in the method's own check against measurements with the direct forces. The optical permittivity is from r²SCAN in VASP.", "check_against_measurements": {"summary": "Barriers for holes were compared with 18 photoemission values from three groups, mostly of simple oxides on GaN. A change of insulator within one group's values was 0.63 eV off, against 1.03 eV for predicting no change, but among the metal oxides alone it was hardly better than predicting no change. Barriers for electrons failed the same check (1.6 eV off, no better than no change), and oxynitrides, the interface's own dipole and the other properties are unchecked.", "properties": {"barrier for holes": {"bar": "missed, with an error in a change of 0.63 eV, where 0.5 was allowed and predicting no change gives 1.03", "least_change_taken_as_resolved": "0.65 eV"}}, "failed": {"barrier for electrons": "an error in a change of 1.63 eV, against a bar of 0.50 and 1.60 for predicting no change"}}, "known_limit": "Against 12 measured cases on GaN and SiC, ten of this method's conduction edges were within about 0.8 eV, as often high as low. MgO's was about 3 eV too low, and that of an oxide of Al and Ti 1.5 eV too high. So a change in the barrier for electrons between insulators was no better than predicting none. Where our DFT code holds a lanthanide's 4f shell in the core, it uses pslibrary's PAW files with an added f projector. That projector was set by agreement with VASP, so a repeat in VASP isn't wholly independent.", "caveats": ["The learned potential treated Er as Y. DFT has Er with its 4f shell in the core, so the edges leave out any 4f levels.", "By our own rule, a cell is partly crystallised if its cations' strongest Bragg peak is over half a perfect crystal's. Glassy ones have 0.15 to 0.4 of it, and some lie between.", "The hybrid's gaps of these glasses can miss those of real films by about 2 eV either way. Silica's is 9.9 eV against a measured 8.9 (Afanas'ev and Stesmans, 2000), and MgO's barriers on GaN are 2.3 eV for holes and 0.1 for electrons, against a measured 1.2 and 2.8 (Supardan and colleagues, 2019)."], "quench_ps": 13.8, "partly_crystallised": false, "density_g_cm3": 5.193, "optical_permittivity_zz": 3.967, "gap_ev": {"r2scan": 3.587, "hse06": 4.622, "dielectric_dependent_pbe0": 5.407, "dielectric_dependent_pbe0_with_vibrations": 5.207}, "cations": {"Er": {"anions_around": 6.556, "median_bond_angstrom": 2.278}, "Nb": {"anions_around": 5.571, "median_bond_angstrom": 1.969}}, "largest_force_left_ev_angstrom": 0.029, "structure_from_learned_potential": {"lattice_angstrom": [[11.649, 0.0, 0.0], [0.0, 11.649, 0.0], [0.0, 0.0, 11.649]], "sites_fractional": [["Nb", 0.3007, 0.8397, 0.8927], ["Er", 0.1531, 0.2321, 0.2971], ["O", 0.345, 0.2032, 0.3343], ["Er", 0.7447, 0.2995, 0.8023], ["O", 0.0481, 0.9805, 0.7411], ["O", 0.4186, 0.9234, 0.9657], ["O", 0.9339, 0.4122, 0.0768], ["Nb", 0.36, 0.6114, 0.4663], ["O", 0.5792, 0.8599, 0.273], ["O", 0.195, 0.0421, 0.2638], ["O", 0.4521, 0.6213, 0.6315], ["O", 0.0412, 0.2024, 0.1492], ["Nb", 0.9099, 0.375, 0.4366], ["O", 0.5802, 0.0537, 0.7803], ["O", 0.984, 0.0284, 0.5349], ["O", 0.1479, 0.1754, 0.7005], ["O", 0.4353, 0.1141, 0.1556], ["O", 0.9727, 0.8472, 0.1482], ["O", 0.4654, 0.7269, 0.4274], ["O", 0.0417, 0.3863, 0.3175], ["Er", 0.6554, 0.4321, 0.2898], ["O", 0.4416, 0.2973, 0.0271], ["Nb", 0.8076, 0.4967, 0.9884], ["O", 0.2113, 0.6739, 0.5149], ["Nb", 0.4128, 0.2817, 0.2012], ["O", 0.4232, 0.7448, 0.8232], ["Nb", 0.7012, 0.96, 0.7708], ["O", 0.0273, 0.2548, 0.4874], ["O", 0.3088, 0.5718, 0.3265], ["O", 0.956, 0.8211, 0.9195], ["Er", 0.1535, 0.8996, 0.1324], ["Nb", 0.855, 0.9254, 0.4837], ["Nb", 0.0983, 0.7222, 0.4042], ["Nb", 0.7352, 0.1097, 0.0167], ["O", 0.2871, 0.1699, 0.9148], ["O", 0.9457, 0.7333, 0.6887], ["O", 0.0487, 0.1315, 0.9183], ["Nb", 0.5393, 0.7367, 0.7132], ["O", 0.8362, 0.0262, 0.3674], ["O", 0.7868, 0.2629, 0.4212], ["O", 0.8428, 0.4581, 0.3142], ["Nb", 0.876, 0.7649, 0.0547], ["Nb", 0.0072, 0.1566, 0.6212], ["Nb", 0.5667, 0.49, 0.59], ["O", 0.3562, 0.8972, 0.1872], ["O", 0.4797, 0.4319, 0.2103], ["O", 0.8797, 0.2086, 0.6936], ["Nb", 0.1841, 0.0753, 0.8304], ["O", 0.8735, 0.4364, 0.8386], ["O", 0.3306, 0.4981, 0.011], ["O", 0.6584, 0.6112, 0.6835], ["O", 0.8869, 0.6168, 0.1288], ["O", 0.6599, 0.8099, 0.8122], ["Nb", 0.3566, 0.0267, 0.2777], ["Nb", 0.0347, 0.8276, 0.7817], ["O", 0.5948, 0.2524, 0.2813], ["O", 0.7329, 0.8152, 0.0742], ["O", 0.6969, 0.4863, 0.1151], ["O", 0.0132, 0.6056, 0.3505], ["O", 0.9794, 0.8214, 0.4512], ["O", 0.1262, 0.3515, 0.9442], ["Er", 0.5394, 0.8361, 0.0919], ["O", 0.2615, 0.3164, 0.1655], ["Nb", 0.5556, 0.8734, 0.4229], ["Nb", 0.9936, 0.5055, 0.2058], ["O", 0.8947, 0.465, 0.5629], ["O", 0.7192, 0.8383, 0.4591], ["O", 0.2955, 0.9713, 0.7777], ["O", 0.1779, 0.763, 0.7915], ["O", 0.6707, 0.4513, 0.9049], ["O", 0.765, 0.1285, 0.1777], ["O", 0.3504, 0.3793, 0.8101], ["O", 0.6163, 0.0465, 0.4106], ["O", 0.4259, 0.4632, 0.4994], ["O", 0.6244, 0.3666, 0.667], ["Nb", 0.0085, 0.2566, 0.0065], ["Er", 0.5258, 0.4874, 0.0255], ["Er", 0.8434, 0.5815, 0.721], ["O", 0.6122, 0.0123, 0.0392], ["O", 0.1743, 0.7739, 0.2797], ["O", 0.1709, 0.949, 0.9495], ["O", 0.4858, 0.6599, 0.089], ["O", 0.2471, 0.7621, 0.0263], ["O", 0.4113, 0.9623, 0.4155], ["O", 0.6513, 0.5065, 0.4617], ["Nb", 0.2929, 0.3542, 0.9451], ["Er", 0.4686, 0.1085, 0.9496], ["O", 0.5421, 0.8543, 0.6121], ["Er", 0.3056, 0.6264, 0.1446], ["O", 0.8236, 0.6399, 0.9187], ["Nb", 0.7088, 0.1448, 0.3326], ["O", 0.1245, 0.552, 0.1458], ["O", 0.6365, 0.2089, 0.9406], ["O", 0.787, 0.967, 0.634], ["O", 0.8476, 0.2365, 0.9672], ["O", 0.796, 0.0165, 0.8902]]}, "structure_after_r2scan": {"lattice_angstrom": [[11.473, -0.047, 0.724], [-0.047, 11.482, 0.031], [0.724, 0.031, 10.998]], "sites_fractional": [["Nb", 0.288, 0.8709, 0.8905], ["Er", 0.1505, 0.2084, 0.2905], ["O", 0.3384, 0.1855, 0.3327], ["Er", 0.7765, 0.3296, 0.7753], ["O", 0.0639, 0.9969, 0.7229], ["O", 0.4158, 0.9402, 0.9515], ["O", 0.9524, 0.4142, 0.0736], ["Nb", 0.3549, 0.6049, 0.4708], ["O", 0.5665, 0.9634, 0.2689], ["O", 0.2012, 0.025, 0.2584], ["O", 0.4373, 0.632, 0.6244], ["O", 0.0578, 0.1533, 0.1236], ["Nb", 0.8883, 0.338, 0.4395], ["O", 0.6029, 0.0477, 0.746], ["O", 0.9926, 0.0061, 0.4939], ["O", 0.1798, 0.1673, 0.6316], ["O", 0.4436, 0.1022, 0.1287], ["O", 0.9302, 0.8522, 0.2455], ["O", 0.4788, 0.7298, 0.4083], ["O", 0.026, 0.349, 0.2803], ["Er", 0.6582, 0.395, 0.311], ["O", 0.4653, 0.308, 0.005], ["Nb", 0.8322, 0.5079, 0.0059], ["O", 0.214, 0.6848, 0.5363], ["Nb", 0.4208, 0.2672, 0.1945], ["O", 0.3926, 0.7357, 0.8434], ["Nb", 0.714, 0.9458, 0.7659], ["O", 0.0275, 0.2378, 0.4687], ["O", 0.2971, 0.5963, 0.3229], ["O", 0.9647, 0.8641, 0.0052], ["Er", 0.0994, 0.9316, 0.1347], ["Nb", 0.8585, 0.9035, 0.4371], ["Nb", 0.1061, 0.7037, 0.4178], ["Nb", 0.7671, 0.1045, 0.9801], ["O", 0.326, 0.1929, 0.8573], ["O", 0.9134, 0.7763, 0.7509], ["O", 0.0749, 0.1837, 0.8622], ["Nb", 0.5175, 0.7284, 0.7225], ["O", 0.8342, 0.0407, 0.352], ["O", 0.7596, 0.249, 0.3982], ["O", 0.8398, 0.4586, 0.3417], ["Nb", 0.8615, 0.7716, 0.1221], ["Nb", 0.0171, 0.1203, 0.6036], ["Nb", 0.5188, 0.462, 0.636], ["O", 0.3721, 0.8659, 0.1969], ["O", 0.4855, 0.4146, 0.2263], ["O", 0.8829, 0.1805, 0.6833], ["Nb", 0.2157, 0.1033, 0.7807], ["O", 0.8951, 0.4746, 0.8381], ["O", 0.3525, 0.5131, 0.0169], ["O", 0.6193, 0.5892, 0.7055], ["O", 0.8941, 0.6134, 0.1608], ["O", 0.657, 0.7872, 0.8052], ["Nb", 0.3638, 0.0074, 0.2757], ["Nb", 0.0132, 0.8679, 0.824], ["O", 0.5859, 0.2222, 0.2707], ["O", 0.7114, 0.805, 0.145], ["O", 0.7072, 0.4691, 0.1303], ["O", 0.0409, 0.5619, 0.3837], ["O", 0.9661, 0.7779, 0.4752], ["O", 0.1616, 0.3654, 0.9576], ["Er", 0.5447, 0.86, 0.0872], ["O", 0.2716, 0.3027, 0.1546], ["Nb", 0.5394, 0.8772, 0.4342], ["Nb", 0.0069, 0.5028, 0.2231], ["O", 0.8504, 0.4022, 0.589], ["O", 0.7113, 0.8365, 0.414], ["O", 0.3092, 0.9719, 0.7413], ["O", 0.1482, 0.7882, 0.8108], ["O", 0.6924, 0.4892, 0.9053], ["O", 0.7567, 0.0812, 0.1447], ["O", 0.3881, 0.4255, 0.7822], ["O", 0.6034, 0.0461, 0.4689], ["O", 0.3673, 0.4571, 0.5285], ["O", 0.6095, 0.3515, 0.6951], ["Nb", 0.0313, 0.2616, 0.0048], ["Er", 0.5424, 0.5048, 0.0488], ["Er", 0.7897, 0.629, 0.777], ["O", 0.6414, 0.9876, 0.9614], ["O", 0.1535, 0.7821, 0.2778], ["O", 0.1659, 0.9929, 0.935], ["O", 0.4955, 0.681, 0.0822], ["O", 0.214, 0.8034, 0.039], ["O", 0.3856, 0.9537, 0.4327], ["O", 0.5909, 0.4728, 0.4781], ["Nb", 0.3269, 0.3767, 0.9367], ["Er", 0.4941, 0.1184, 0.9175], ["O", 0.5297, 0.8517, 0.6128], ["Er", 0.3021, 0.6734, 0.141], ["O", 0.8264, 0.669, 0.9644], ["Nb", 0.6788, 0.1002, 0.3254], ["O", 0.1375, 0.5623, 0.144], ["O", 0.6678, 0.2082, 0.913], ["O", 0.7896, 0.9274, 0.6069], ["O", 0.8724, 0.2412, 0.9596], ["O", 0.8455, 0.9997, 0.8532]]}, "run_times": ["r²SCAN and HSE06 on the channel's crystal in our DFT code (8 atoms): 8 s on 16 vCPUs (Intel Xeon).", "melt and quench of the insulator on the channel with PET-MAD, 10 runs (276 atoms): 1,157 to 3,729 s each on 16 vCPUs (AMD EPYC).", "r²SCAN relaxation of the stack in our DFT code, 10 runs (372 atoms): 240 to 647 s each on 16 vCPUs (AMD EPYC, Intel Xeon).", "melt, quench and vibrations of the glass with PET-MAD, on its energy's gradient, 6 runs (96 atoms): 3,308 to 3,577 s each on 4 vCPUs (AMD EPYC).", "r²SCAN relaxation of the glass in our DFT code, 6 runs (96 atoms): 198 to 2,182 s each on 16 vCPUs (AMD EPYC, Intel Xeon).", "levels of the glass in our DFT code, once with HSE06 and twice with dielectric-dependent PBE0, 6 runs (96 atoms): 240 to 831 s each on 16 vCPUs (AMD EPYC, Intel Xeon)."]}